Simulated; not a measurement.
{"formula": "DyCo(CN)6", "space_group": "P6_3/mmc", "property": "surface energy and band edges", "of": {"face": "(1 0 -1 0)", "termination": "2 N, with Dy at 0.31 Å beneath it as cut"}, "method": {"name": "r²SCAN on a slab, with HSE06 for the band edges that are marked so", "program": "our DFT code", "known_error": "In our tests on ten faces, ionisation energies were on average 0.4 eV off in HSE06 and 0.8 in r²SCAN, and up to 1.1 and 1.7 too low (MgO), and seven faces' affinities 0.3 and 0.4 eV off on average, and up to 0.9 and 1.2; the surface energy is untested."}, "notes": ["The band edges are the crystal's own, and leave out the face's states in the gap.", "The cut breaks 4.2 Dy–N (2.35 Å) bonds per nm², for the two new faces together.", "The band edges leave out the 4f levels of Dy, which may really lie in the gap and set the ionisation energy or the affinity.", "The slab is bare and stoichiometric. A learned potential (PET-OMat) chose its cut and starting positions, from which r²SCAN relaxed it, with its middle held. A reconstruction may have been missed.", "The remaining notes are on the crystal's structure and ground state.", "Dy is calculated as trivalent, with its 4f electrons held in the core, so their moment and levels are left out. Its PAW file is pslibrary's, regenerated with an added f projector that was set by agreement with VASP.", "The gap in r²SCAN is usually too narrow, but the 4f levels that are left out, above all Pr's and Tb's, can really lie inside a wide gap, and make the real one narrower still.", "r²SCAN puts the magnetic metals Cr, Fe and Co too low in energy beside many of their compounds, so this crystal's energy above the hull may be too high."], "caution": "Some of these results are doubtful; see the notes after them.", "structure": {"cell": {"a": 7.413, "c": 12.983}, "sites": [["Dy", "2c", "1/3", "2/3", 0.25], ["Co", "2a", 0, 0, 0], ["C", "12k", 0.1183, 0.2366, 0.0834], ["N", "12k", 0.191, 0.382, 0.1362]], "relaxed_in": "r²SCAN", "starting_structure": "a measured one from the Crystallography Open Database", "slab": {"atoms": 84, "thickness_A": 19.3, "surface_cell": {"a": 7.41, "b": 12.98, "gamma": 90.0}}}, "values": {"surface_energy_J_per_m2": 0.69, "ionisation_energy_eV": 7.74, "electron_affinity_eV": 3.0, "ionisation_energy_hse06_eV": 8.83, "electron_affinity_hse06_eV": 2.72, "gap_at_face_eV": 3.28, "filled_surface_states_above_valence_top_eV": 0.48, "empty_surface_states_below_conduction_bottom_eV": 0.98, "tensile_surface_stress_averaged_over_directions_N_per_m": 0.1, "outer_atoms_move_out_from_slab_middle_A": {"N": 0.29}}, "ground_state": {"method": "r²SCAN", "program": "our DFT code", "energy_above_hull_meV_per_atom": 237, "magnetic_order_without_4f_moments": "none"}, "notes_on_the_results": {"notes": ["The band edges in HSE06 rest on its gap for the crystal, of 6.11 eV. If this gap lies between the filled and the empty d levels of Co, HSE06 may overstate it, since in pyrite it sets such levels over 1 eV farther apart than GW does (Zhang and Jiang, 2021, Front. Chem. 9, 747972).", "The surface stress isn't converged with thickness: a thinner slab gives -0.2 N/m."]}, "run_times": {"this_property": ["The learned potential PET-OMat, first guess at the structure, which DFT may not use (28 atoms): 11 s on 4 vCPUs (Intel Xeon).", "The learned potential PET-OMat, screening and relaxations of candidate slabs, 4 runs: from 3.5 min (at most 128 atoms, 1 face) to 14 min (at most 128 atoms, 11 faces) on 16 vCPUs (AMD EPYC), summing to 28 min.", "Our DFT code, r²SCAN relaxation in a fixed cell, 7 runs (cell with vacuum): from 43 s (56 atoms, 6 k-points, 7 steps) to 2.5 min (112 atoms, 6 k-points, 8 steps) on 16 vCPUs (AMD EPYC), summing to 9.4 min.", "Our DFT code, r²SCAN single point, 10 runs: from 13 s (56 atoms, 36 k-points) to 2.8 min (112 atoms, 12 k-points, cell with vacuum) on 16 vCPUs (AMD EPYC), summing to 9.0 min.", "Our DFT code, r²SCAN single point, 2 runs: 25 s (28 atoms, 24 k-points) and 27 s (56 atoms, 2 k-points, cell with vacuum) on 4 vCPUs.", "Our DFT code, r²SCAN single point with band energies, 3 runs (cell with vacuum): from 46 s (84 atoms, 6 k-points, bands at 14 k-points) to 4.1 min (112 atoms, 12 k-points, bands at 17 k-points) on 16 vCPUs (AMD EPYC), summing to 8.0 min.", "Our DFT code, r²SCAN single point with band energies (28 atoms, 18 k-points, bands at 1 k-point): 16 s on 4 vCPUs (Intel Xeon).", "Our DFT code, HSE06 single point with band energies (28 atoms, 18 k-points, bands at 1 k-point): 3.3 min on 16 vCPUs (AMD EPYC).", "Our DFT code, HSE06 single point (84 atoms, 4 k-points, cell with vacuum): 3.6 h on 32 vCPUs (Intel Xeon).", "Our DFT code, HSE06 single point, 2 runs (56 atoms, cell with vacuum): 7.6 min (2 k-points) and 56 min (6 k-points) on 16 vCPUs (AMD EPYC).", "Together these used 147 vCPU-hours.", "These runs were for 3 cuts of its faces together."]}}